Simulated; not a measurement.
{"formula": "LiAuCl4", "space_group": "C2/c", "property": "spin–orbit splittings at the band edges", "method": {"name": "r²SCAN with spin–orbit coupling", "program": "dft", "known_error": "In our tests on 11 semiconductors with no atom heavier than tellurium, r²SCAN's split-off energies were typically 5% under the measured ones (in Carrier and Wei, arXiv:cond-mat/0403409), while its gaps are usually too narrow, and its spin splittings have had only one test against measurement (Sakano et al., arXiv:1205.3005)."}, "notes": ["The bands, and so the gap, were made self-consistent with spin–orbit coupling, with no atom moved.", "The crystal has an inversion, which with time reversal keeps every level twofold, so no band's spins are split.", "Coordinates of k are in the reciprocal axes of the conventional cell.", "The remaining notes are on the crystal's structure and ground state.", "In our tests on compounds of Rh, Ir, Pd, Pt or Au with oxygen or a halogen, the gap in r²SCAN+rVV10 was typically 30 to 50% narrower than HSE06's, which may itself be too wide."], "caution": "The crystal's structure or ground state is in some doubt; see the notes after the results.", "values": {"r²SCAN_gap_without_the_coupling_eV": 1.65, "r²SCAN_gap_with_the_coupling_eV": 1.65, "valence_top_at": "near k = (0.17, 0, 0)", "conduction_bottom_at": "zone-boundary point k = (1, 0, 0)", "valence_spin_splitting_meV": 0, "valence_spin_splitting_coefficient_α_eV_Å": 0, "conduction_spin_splitting_meV": 0, "conduction_spin_splitting_coefficient_α_eV_Å": 0}, "structure": {"cell": {"a": 12.579, "b": 3.804, "c": 12.622, "beta": 115.18}, "sites": [["Li", "4e", 0, 0.417, 0.25], ["Au", "4a", 0, 0, 0], ["Cl", "8f", 0.1114, 0.0685, 0.8959], ["Cl", "8f", 0.1365, 0.3151, 0.1543]], "relaxed_in": "r²SCAN+rVV10", "starting_structure": "a calculated one, made by putting other elements into a structure from the Materials Project or the Crystallography Open Database and relaxing it with the learned potential PET-OMat"}, "ground_state": {"method": "r²SCAN+rVV10", "program": "dft", "energy_above_hull_meV_per_atom": 0, "magnetic_order": "none"}, "notes_on_the_results": {"notes": ["Without the coupling, neither edge is a threefold level that lies clear of the other bands, so no split-off energy is given.", "The remaining notes are on the crystal's structure and ground state.", "The crystal's relaxation moved far from the starting structure."]}, "run_times": {"this_property": ["r²SCAN single point (12 atoms, 36 k-points): 9 s on 4 vCPUs (Intel Xeon).", "r²SCAN single point (12 atoms, 180 k-points): 11 s on 16 vCPUs (Intel Xeon).", "r²SCAN single point with band energies (12 atoms, 36 k-points, bands at 98 k-points): 8 s on 16 vCPUs (Intel Xeon).", "r²SCAN single point with band energies, 2 runs (12 atoms, 36 k-points): 13 s (bands at 15 k-points) and 15 s (bands at 20 k-points) on 4 vCPUs (Intel Xeon).", "r²SCAN+SOC single point with band energies (12 atoms, 36 k-points, with a search for the band edges over many further k-points): 13 s on 16 vCPUs (Intel Xeon).", "Together these used 11 vCPU-minutes."]}}